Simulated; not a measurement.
{"formula": "Li2GeTeO6", "space_group": "R3", "property": "orbital make-up of the electronic states", "method": {"name": "r²SCAN, with Löwdin's projections of the states", "program": "our DFT code", "known_error": "In our tests on 61 crystals, our DFT code and VASP agreed within 0.05 eV on a centre and 1 point on a share nine times in ten, but another choice of orbitals often changes a share by 10 to 60% of itself, and typically moves a centre by 0.1 eV, or by 0.3 for an early metal's d and 0.7 for a metal's p."}, "notes": ["Our DFT code projects the states on free atoms' orbitals, made orthogonal by Löwdin's method, and our own script averages over energy, so counts and shares are approximate.", "A shell's centre is the mean energy of the middle 80% of its filled states, over all its element's atoms, and its marks are the means around their 10% and 90% points. Its count includes its share of the bonds, so a formally empty shell has one too.", "What a shell has below the lowest energy that is counted, as in the 2s bands of N, O and F, is left out, so its count can be short.", "Energies are from the valence-band top, and states are counted down to −12 eV, or −17 for Ge 4s and Te 5s. A shell may have gaps between its marks, so its centre is a mean and needn't be a level. Weight in a distant band can pull a mark far out, and the centre too.", "The shares of the highest filled and the lowest empty state are means over any states that are degenerate with them. Those within 0.3 eV can differ, since a flatter band nearby can outweigh that state.", "The rest of the states lies in shells that aren't named, such as most elements' outer s, or in no orbital, as between the atoms. At the lowest empty state it is so large that the named shells are a poor description. Most metals' empty p shells aren't projected on, so their neighbours' counts and shares take in part of that weight.", "These states are calculated without spin–orbit coupling, which would split Te 5p.", "The remaining notes are on the crystal's structure and ground state.", "The gap in r²SCAN is typically 20 to 30% too narrow, by our tests."], "values": {"filled_shells": {"Ge 4s": {"electrons_per_atom": 0.6, "centre_eV": -6.94, "lower_mark_eV": -9.5, "upper_mark_eV": -6.0}, "Ge 4p": {"electrons_per_atom": 0.9, "centre_eV": -3.97, "lower_mark_eV": -5.5, "upper_mark_eV": -2.2}, "Te 5s": {"electrons_per_atom": 0.7, "centre_eV": -9.04, "lower_mark_eV": -9.7, "upper_mark_eV": -7.4}, "Te 5p": {"electrons_per_atom": 1.3, "centre_eV": -4.78, "lower_mark_eV": -5.6, "upper_mark_eV": -2.8}, "O 2p": {"electrons_per_atom": 5.0, "centre_eV": -1.96, "lower_mark_eV": -5.5, "upper_mark_eV": -0.2}}, "shares_within_0.3_eV_of_the_valence_band_top_percent": {"O 2p": 98, "the rest": 2}, "shares_within_0.3_eV_of_the_conduction_band_bottom_percent": {"O 2p": 35, "Te 5s": 22, "Ge 4s": 6, "the rest": 37}, "shares_of_the_highest_filled_state_percent": {"O 2p": 98, "the rest": 1}, "shares_of_the_lowest_empty_state_percent": {"O 2p": 31, "Te 5s": 21, "Ge 4s": 6, "the rest": 42}}, "structure": {"cell": {"a": 5.011, "c": 14.324}, "sites": [["Li", "3a", 0, 0, 0], ["Li", "3a", 0, 0, 0.2652], ["Ge", "3a", 0, 0, 0.4708], ["Te", "3a", 0, 0, 0.7905], ["O", "9b", 0.0147, 0.6395, 0.0552], ["O", "9b", 0.039, 0.3397, 0.5377]], "relaxed_in": "r²SCAN", "starting_structure": "a calculated one from the Materials Project"}, "ground_state": {"method": "r²SCAN", "program": "our DFT code", "energy_above_hull_meV_per_atom": 0, "magnetic_order": "none"}, "run_times": {"this_property": ["Our DFT code, r²SCAN single point with density of states (10 atoms, 6×6×6 k-mesh, 14×14×14 k-mesh for the density of states): 16 s on 16 vCPUs (Intel Xeon)."]}}